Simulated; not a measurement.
{"formula": "C4H8K2N4NiO10", "space_group": "P2_1/c", "property": "surface energy and band edges", "of": {"face": "(0 0 1)", "termination": "H (out of H2ON), with HO at 0.40 Å, half a plane of O at 0.66 Å, half a plane of O at 1.42 Å, N at 1.73 Å, K at 1.84 Å, HON (out of H2ON) at 1.95 Å and C at 2.09 Å beneath it as cut"}, "method": {"name": "r²SCAN+U+rVV10 (U = 2.4 eV on Ni) on a slab, with HSE06 for the band edges that are marked so", "program": "dft", "known_error": "In our tests on ten faces, ionisation energies were on average 0.4 eV off in HSE06 and 0.8 in r²SCAN, and up to 1.1 and 1.7 too low (MgO), and seven faces' affinities 0.3 and 0.4 eV off on average, and up to 0.9 and 1.2; the surface energy is untested. No slab in those tests had a U."}, "notes": ["The band edges are the crystal's own, and leave out the face's states in the gap.", "The cut isn't flat, but goes round some atoms.", "The cut breaks 8.4 K–O (2.65 to 2.97 Å) bonds per nm², besides 8.4 H···O (1.59 to 1.86 Å) hydrogen bonds, for the two new faces together.", "With a U, the d or f electrons at a face may have several states, and no other was sought.", "The slab is bare and stoichiometric. A learned potential (PET-OMat) chose its cut and starting positions, from which r²SCAN+U+rVV10 relaxed it, with its middle held. A reconstruction may have been missed.", "The remaining notes are on the crystal's structure and ground state.", "In a compound of low-spin Fe, Co or Ni without moments, the gap in r²SCAN+U+rVV10 can be too wide as well as too narrow."], "caution": "Some of these results are doubtful; see the notes after them.", "values": {"surface_energy_J_per_m2": 0.46, "ionisation_energy_eV": 5.2, "electron_affinity_eV": 2.6, "ionisation_energy_hse06_eV": 5.95, "electron_affinity_hse06_eV": 2.04, "gap_at_face_eV": 1.65, "filled_surface_states_above_valence_top_eV": 0.77, "empty_surface_states_below_conduction_bottom_eV": 0.18, "tensile_surface_stress_averaged_over_directions_N_per_m": 0.1, "outer_atoms_move_out_from_slab_middle_A": {"H": -0.51}}, "structure": {"cell": {"a": 3.627, "b": 19.654, "c": 8.156, "beta": 104.91}, "sites": [["K", "4e", 0.0838, 0.2329, 0.6439], ["Ni", "2a", 0, 0, 0], ["C", "4e", 0.2347, 0.6325, 0.5653], ["C", "4e", 0.2724, 0.617, 0.3881], ["O", "4e", 0.0497, 0.5871, 0.7935], ["O", "4e", 0.1613, 0.5375, 0.1767], ["O", "4e", 0.3007, 0.6908, 0.6279], ["O", "4e", 0.3897, 0.6619, 0.3031], ["O", "4e", 0.3889, 0.1361, 0.4734], ["N", "4e", 0.1219, 0.578, 0.6334], ["N", "4e", 0.1574, 0.5549, 0.3426], ["H", "4e", 0.0789, 0.0111, 0.6699], ["H", "4e", 0.2937, 0.6029, 0.8769], ["H", "4e", 0.1978, 0.1002, 0.4384], ["H", "4e", 0.49, 0.142, 0.3712]], "relaxed_in": "r²SCAN+U+rVV10 (U = 2.4 eV on Ni)", "starting_structure": "a measured one from the Crystallography Open Database", "slab": {"atoms": 174, "thickness_A": 23.6, "surface_cell": {"a": 3.63, "b": 19.65, "gamma": 90.0}}}, "ground_state": {"method": "r²SCAN+U+rVV10", "program": "dft", "energy_above_hull_meV_per_atom": 329, "magnetic_order": "none"}, "notes_on_the_results": {"notes": ["Relaxing moves H atoms by up to 1.8 Å, so the values are of a face that has rearranged, and may no longer end as it was cut.", "The band edges in HSE06 rest on its gap for the crystal, of 3.92 eV. If this gap lies between the filled and the empty d levels of Ni, HSE06 may overstate it, since in pyrite it sets such levels over 1 eV farther apart than GW does (Zhang and Jiang, 2021, Front. Chem. 9, 747972)."]}, "run_times": {"this_property": ["The learned potential PET-OMat, first guess at the structure, which DFT may not use (58 atoms): 27 s on 4 vCPUs (AMD EPYC).", "The learned potential PET-OMat, screening and relaxations of candidate slabs, 4 runs: from 8.1 min (at most 128 atoms, 1 face) to 23 min (at most 200 atoms, 6 faces) on 16 vCPUs (AMD EPYC), summing to 65 min.", "r²SCAN+U+rVV10 relaxation in a fixed cell, 8 runs (cell with vacuum): from 60 s (174 atoms, 2 k-points, 8 steps) to 3.5 min (290 atoms, 2 k-points, 6 steps) on 16 vCPUs, summing to 14 min.", "r²SCAN+U+rVV10 single point, 15 runs: from 9 s (58 atoms, 24 k-points) to 4.5 min (290 atoms, 6 k-points, cell with vacuum) on 16 vCPUs, summing to 20 min.", "r²SCAN+U+rVV10 single point with band energies, 6 runs: from 7 s (58 atoms, 18 k-points, bands at 1 k-point) to 12 min (290 atoms, 6 k-points, bands at 11 k-points, cell with vacuum) on 16 vCPUs, summing to 22 min.", "HSE06 single point with band energies (58 atoms, 24 k-points, bands at 2 k-points): 93 s on 32 vCPUs (Intel Xeon).", "HSE06 single point, 4 runs (cell with vacuum): from 2.1 min (116 atoms, 4 k-points) to 4.4 min (174 atoms, 2 k-points) on 16 vCPUs, summing to 12 min.", "Together these used 36 vCPU-hours.", "These runs were for 4 cuts of its faces together."]}}